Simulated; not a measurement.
{"title": "On amorphous HfF₄, Si(CH₃)₄ hands one CH₃ to one Hf atom, and leaves with one of the surface's halogen atoms", "sort": "barrier of a ligand exchange", "process": "A model of a step in thermal atomic layer etching. Materials and reagents are varied systematically, so this pair needn't be a known or workable etch.", "equation": "F* + Si(CH₃)₄ → CH₃* + SiF(CH₃)₃", "notation": "A star marks what is bound to the surface. Each gas is the one written molecule, though some would condense or form dimers, as those of Al and Ga do strongly.", "surface": "amorphous HfF₄. The reacting atom is one of the top Hf atoms, chosen for its low coordination. It starts with 6 F as neighbours, of which 2 F are terminal. Only paths that hand the ligand to that atom were searched.", "series": [{"series": "On fluorides and fluorinated surfaces, Si(CH₃)₄ hands one CH₃ to a metal atom, and leaves with one of the surface's halogen atoms", "what_changes": "the surface", "here": "amorphous HfF₄"}, {"series": "On surfaces of HfF₄, Si(CH₃)₄ hands one CH₃ to a metal atom, and leaves with one of the surface's halogen atoms", "what_changes": "the face or the site", "here": "amorphous HfF₄"}, {"series": "On amorphous HfF₄, a reagent hands one CH₃ to one Hf atom, and leaves with one of the surface's halogen atoms", "what_changes": "the reagent", "here": "Si(CH₃)₄"}, {"series": "On amorphous HfF₄, Si(CH₃)₃L hands one L to one Hf atom, and leaves with one of the surface's halogen atoms", "what_changes": "the ligand L", "here": "CH₃"}, {"series": "On amorphous HfF₄, SiL₄ hands one L to one Hf atom, and leaves with one of the surface's halogen atoms", "what_changes": "the ligand L", "here": "CH₃"}], "method": {"slab": "The slab is the lowest of 16 melts that were quenched within about 25 ps by the learned potential PET-MAD with D3(BJ). Both its sides were relaxed in r²SCAN+rVV10 before its lowest atoms were held. For this record DFT relaxed all but the 41 held atoms of the slab's 105 (Hf₂₁F₈₄), in a periodic cell of 11.80 by 11.80 Å at 90° (1.39 nm²) that is 30 Å high.", "dft": "Plane-wave PAW DFT, with a cutoff of 570 eV (around which the plane waves fade out), the Γ point alone, Gaussian smearing of 0.02 eV and a dipole correction. Each gas is one molecule in a box, at the same cutoff. Structures were converged on r²SCAN+rVV10's own forces, to 0.03 eV/Å unless a doubt says otherwise, by our optimiser, in which a learned potential only chooses the next point. Each energy is then a single point with a search for lower electronic states, magnetic ones included. The values in HSE06-D3(BJ), rev-vdW-DF2, RPBE and ωB97M-V are such single points on r²SCAN+rVV10's structures, and not those methods' own minima or saddles. RPBE has no dispersion term, so can put a state that dispersion binds, as it does a large adsorbed molecule, far too high.", "search": "Paths were searched with the potential PET-MAD (PET-MAD-S 1.6, learned from r²SCAN without spin), with D3(BJ) added. From 56 choices of reacting atoms it relaxed 224 poses with the bonds half made, tried to climb from 32 of them to saddles, and drove the bonds from 20 other starts, and found 47 paths, repeats included. The choices were of these sorts: Si goes to a terminal F of the same Hf atom; Si goes to a bridging F of the same Hf atom; Si goes to a bridging F that isn't bonded to that Hf atom; Si goes to a terminal F that isn't bonded to that Hf atom. 3 of the lowest paths were then tried in DFT. The record gives one that runs downhill from the gas if there is one, and otherwise the lowest, preferring those without side reactions. Each saddle has a negative curvature in DFT, and was followed down on both sides. A lower path, or another reaction altogether, may exist. Any barrier between the gas and the path's start wasn't searched for in DFT. Where a path's products lie above its saddle, it was ranked mostly by their energy in the potential. The potential also searched for deeper bound states, from about 30 starts in which the ligand had already passed. In r²SCAN+rVV10, none had a rise to the products over 0.1 eV above the path's largest.", "zero_point_terms": "They are harmonic, from the vibrations of 15 atoms at and around the reacting bonds, with all the others held. None is given for a value whose free molecule isn't wholly among those atoms.", "warnings": "The optimiser's points go through the program's interface for dynamics, which can warn of a trajectory's energy whenever the search jumps to an unrelated structure. A real change of electronic state at a given structure shows against its single point, and is then listed as a doubt."}, "known_errors": ["This sort missed our check against the temperatures at which chlorosilanes begin to exchange Cl for F on fluoride powders, which tests only an order. Over 14 cases, the path's highest point over the free reagent in r²SCAN+rVV10 put 16 of 22 like pairs (73%) in the measured order, where the mark was 75% and chance gives 50%. No other reagent or sort of surface was tested. Si(CH₃)₄, which doesn't react, lay above SiCl₄ on 5 of the 5 fluorides that have both values, where the mark was 5 of 6. No single step's measured barrier was found.", "A search with twice the effort and another seed led DFT to a highest saddle or a product over 0.1 eV lower in 8 of 28 repeated cases (by up to 1.19 eV), and to another sort of outcome in 3. On bare oxides alone, it found a lower one in 4 of 7. A finer k-mesh changed 14 cases' energies by 0.003 eV on average (0.4% of their mean size), and by at most 0.01.", "Molecules and crystals passed our check of the changes between like cases, against measured or tabulated enthalpies, which include the vibrations that these energies lack. r²SCAN+rVV10's mean errors, with their shares of the enthalpies' mean size, were 0.17 eV (5%) for 19 sublimations of halides, 0.10 eV (9%) for 13 gaseous dimers and adducts, 0.31 eV (33%) for 9 gas reactions that each exchange two to four F for Cl (half of it from InF₃ alone) and 0.33 eV (35%) for 4 reactions that form gaseous acetylacetonates. In the first two groups its values mostly lie above the enthalpies. On r²SCAN+rVV10's structures the four shares were 4, 8, 50 and 52% in HSE06-D3(BJ); 11, 10, 39 and 46% in rev-vdW-DF2; 43, 42, 41 and 53% in RPBE; 4, 5, 35 and 24% in ωB97M-V.", "Energies are electronic ones, extrapolated to no smearing, with no zero-point, thermal or entropy terms and no spin–orbit coupling. They hold for this slab and coverage, and the slab's size wasn't varied for this case."], "doubts": ["An amorphous surface has many unlike sites, and this is one site of one small model.", "Some of these results are doubtful; see the notes after them."], "reacting_bonds": {"site_and_mechanism": "Si goes to a terminal F of the same Hf atom", "bonds_to_form": ["C115–Hf101", "Si106–F58"], "bonds_to_break": ["Si106–C115"], "bonds_free_to_break_or_stay": ["F58–Hf101"]}, "outcome": "One saddle was found on the path.", "values": [{"quantity": "barrier", "definition": "The energy of the saddle less that of the adsorbed complex. The path itself starts 0.18 eV above the latter, and no barrier between those two was calculated.", "eV": {"r²SCAN+rVV10": 1.32, "HSE06-D3(BJ)": 1.39, "rev-vdW-DF2": 1.31, "RPBE": 1.63, "ωB97M-V": 1.33}, "agreement": "The slab's 4 methods with dispersion span 0.08 eV, or 6% of r²SCAN+rVV10's value.", "zero_point_term_to_add_eV": {"r²SCAN+rVV10": 0.0}}, {"quantity": "saddle's energy from the gas", "definition": "The energy of the saddle less that of the reactants apart. It's negative where the saddle lies below the gas's level.", "eV": {"r²SCAN+rVV10": 0.79, "HSE06-D3(BJ)": 0.85, "rev-vdW-DF2": 0.94, "RPBE": 1.96, "ωB97M-V": 0.8}, "agreement": "The slab's 4 methods with dispersion agree on the sign, and span 0.15 eV, or 19% of r²SCAN+rVV10's value. RPBE, without dispersion, has the same sign as r²SCAN+rVV10."}, {"quantity": "reverse barrier", "definition": "The energy of the saddle less that of the path's end.", "eV": {"r²SCAN+rVV10": 1.15, "HSE06-D3(BJ)": 1.15, "rev-vdW-DF2": 1.02, "RPBE": 1.02, "ωB97M-V": 1.21}, "agreement": "The slab's 4 methods with dispersion span 0.19 eV, or 17% of r²SCAN+rVV10's value.", "zero_point_term_to_add_eV": {"r²SCAN+rVV10": 0.0}}, {"quantity": "largest rise", "definition": "Each method's own largest rise from one state to a later one, between the reactants and the products, among the states that it calculated. In r²SCAN+rVV10 it's from the adsorbed complex to the saddle.", "eV": {"r²SCAN+rVV10": 1.32, "HSE06-D3(BJ)": 1.39, "rev-vdW-DF2": 1.31, "RPBE": 1.96, "ωB97M-V": 1.33}, "agreement": "The slab's 4 methods with dispersion span 0.08 eV, or 6% of r²SCAN+rVV10's value.", "zero_point_term_to_add_eV": {"r²SCAN+rVV10": 0.0}}, {"quantity": "adsorption energy", "definition": "The energy of the adsorbed complex less that of the reactants apart. It's negative where the gas binds, before it reacts. Only places near the reacting sites were searched.", "eV": {"r²SCAN+rVV10": -0.53, "HSE06-D3(BJ)": -0.54, "rev-vdW-DF2": -0.38, "RPBE": 0.34, "ωB97M-V": -0.53}, "agreement": "The slab's 4 methods with dispersion agree on the sign, and span 0.16 eV, or 30% of r²SCAN+rVV10's value. RPBE, without dispersion, has the opposite sign to r²SCAN+rVV10."}, {"quantity": "reaction energy", "definition": "The energy of the products apart less that of the reactants apart. It's negative where the step releases energy. The surface after was relaxed from this path's end, and may not be in its lowest form.", "eV": {"r²SCAN+rVV10": 0.67, "HSE06-D3(BJ)": 0.66, "rev-vdW-DF2": 0.71, "RPBE": 0.82, "ωB97M-V": 0.63}, "agreement": "The slab's 4 methods with dispersion agree on the sign, and span 0.08 eV, or 12% of r²SCAN+rVV10's value. RPBE, without dispersion, has the same sign as r²SCAN+rVV10."}, {"quantity": "reaction energy before anything leaves", "definition": "The energy of the path's end less that of the reactants apart.", "eV": {"r²SCAN+rVV10": -0.36, "HSE06-D3(BJ)": -0.29, "rev-vdW-DF2": -0.08, "RPBE": 0.95, "ωB97M-V": -0.41}, "agreement": "The slab's 4 methods with dispersion agree on the sign, and span 0.33 eV, or 92% of r²SCAN+rVV10's value. RPBE, without dispersion, has the opposite sign to r²SCAN+rVV10."}, {"quantity": "desorption energy of what leaves", "definition": "The energy of the products apart less that of the path's end. It includes the surface's relaxation afterwards, and no barrier to it was searched for.", "eV": {"r²SCAN+rVV10": 1.03, "HSE06-D3(BJ)": 0.96, "rev-vdW-DF2": 0.79, "RPBE": -0.13, "ωB97M-V": 1.04}, "agreement": "The slab's 4 methods with dispersion agree on the sign, and span 0.25 eV, or 24% of r²SCAN+rVV10's value. RPBE, without dispersion, has the opposite sign to r²SCAN+rVV10."}], "rate_constants": {"about": "log₁₀ of rates in s⁻¹ over one saddle at one site, by harmonic transition-state theory. Each takes its method's energies, and r²SCAN+rVV10's quantum vibrations of the atoms that the zero-point terms cover, with those under 50 cm⁻¹ raised to that. The spread is that of the methods with dispersion. It isn't the whole error, since tunnelling, other paths, anharmonic motion and the other atoms' entropy are left out. None is given where a barrier is too low for the theory, or from a molecule that the method binds by under 3kT. They haven't been checked against measurements, and aren't rates of growth or etching.", "tables": [{"of": "From the adsorbed complex over the saddle. The molecule can desorb instead, so this doesn't rank gases by how readily they react.", "rates": [{"celsius": 150, "log10_per_second": {"r²SCAN+rVV10": -4.4, "HSE06-D3(BJ)": -5.2, "rev-vdW-DF2": -4.3, "RPBE": null, "ωB97M-V": -4.5}, "spread_in_decades": 0.9}, {"celsius": 250, "log10_per_second": {"r²SCAN+rVV10": -1.4, "HSE06-D3(BJ)": -2.1, "rev-vdW-DF2": -1.3, "RPBE": null, "ωB97M-V": -1.5}, "spread_in_decades": 0.8}, {"celsius": 350, "log10_per_second": {"r²SCAN+rVV10": 0.6, "HSE06-D3(BJ)": 0.1, "rev-vdW-DF2": 0.7, "RPBE": null, "ωB97M-V": 0.6}, "spread_in_decades": 0.6}]}, {"of": "Backwards from the path's end over the saddle. The molecule can desorb instead, so this doesn't rank gases by how readily they react.", "rates": [{"celsius": 150, "log10_per_second": {"r²SCAN+rVV10": -1.5, "HSE06-D3(BJ)": -1.5, "rev-vdW-DF2": 0.1, "RPBE": null, "ωB97M-V": -2.2}, "spread_in_decades": 2.3}, {"celsius": 250, "log10_per_second": {"r²SCAN+rVV10": 1.1, "HSE06-D3(BJ)": 1.1, "rev-vdW-DF2": 2.4, "RPBE": null, "ωB97M-V": 0.5}, "spread_in_decades": 1.9}, {"celsius": 350, "log10_per_second": {"r²SCAN+rVV10": 2.9, "HSE06-D3(BJ)": 2.9, "rev-vdW-DF2": 3.9, "RPBE": null, "ωB97M-V": 2.4}, "spread_in_decades": 1.5}]}]}, "states": {"about": "All of these are r²SCAN+rVV10's, unless a key names another method. An atom's number is its place in the cell, and a bonded neighbour is any atom within about 1.3 times the sum of the covalent radii, which at a saddle can be a mere contact. Energies count from the surface before the step, with any arriving gas far away. An imaginary wavenumber is from DFT's curvature along a direction that the optimiser's model gave, so its size is a lower limit. Stiff vibrations are the harmonic ones above 1300 cm⁻¹, of the atoms around the reacting bonds alone. A slab's gap and edges are those of the whole thin slab at its k-points, surface states and underside included, so they aren't the material's own. Where a molecule has no bound empty level, its LUMO is a state of its box. The dipole is the whole cell's, and is positive where its positive end is on top.", "in_order": [{"state": "the surface before the step", "is": "a minimum", "lengths_Å": {"F58–Hf101": 1.88}, "bonded_neighbours_Å": {"F58": "Hf101 1.88", "Hf101": "F58 1.88, F29 1.88, F81 2.06, F43 2.08, F40 2.08, F64 2.14"}, "bader_charges_e": {"F58": -0.68, "Hf101": 2.89}, "gap_eV": {"r²SCAN+rVV10": 6.51, "HSE06-D3(BJ)": 8.09}, "band_edges_from_the_vacuum_eV": {"r²SCAN+rVV10": {"highest_filled": -10.42, "lowest_empty": -3.9}, "HSE06-D3(BJ)": {"highest_filled": -11.54, "lowest_empty": -3.45}}, "dipole_e_Å": 0.31}, {"state": "the arriving gas", "is": "a molecule of SiC₄H₁₂", "lengths_Å": {"Si106–C115": 1.87}, "stiff_vibrations_per_cm": [1455, 1456, 3019, 3097, 3097], "bonded_neighbours_Å": {"Si106": "C115 1.87, C119 1.87, C107 1.87, C111 1.87", "C115": "H118 1.09, H116 1.09, H117 1.09, Si106 1.87"}, "bader_charges_e": {"Si106": 2.94, "C115": -0.72}, "homo_lumo_gap_eV": {"r²SCAN+rVV10": 7.08, "HSE06-D3(BJ)": 7.36}}, {"state": "the adsorbed complex", "is": "a minimum off the path, the lowest that was found with the gas whole, which may lie at another site", "energy_eV": -0.53, "lengths_Å": {"Si106–C115": 1.86, "C119–Hf102": 2.7, "H122–Hf102": 2.58}, "stiff_vibrations_per_cm": [1449, 1452, 3031, 3103, 3117], "bonded_neighbours_Å": {"Hf102": "F36 1.90, F30 2.07, F68 2.07, F54 2.08, F34 2.13, F74 2.23, F71 2.25, C119 2.70", "Si106": "C115 1.86, C111 1.86, C107 1.87, C119 1.91", "C115": "H116 1.09, H118 1.09, H117 1.09, Si106 1.86", "C119": "H120 1.09, H121 1.09, H122 1.09, Si106 1.91, Hf102 2.70", "H122": "C119 1.09"}, "bader_charges_e": {"Hf102": 2.88, "Si106": 2.94, "C115": -0.76, "C119": -0.78, "H122": 0.02, "sum over the atoms from the gas": 0.13}, "gap_eV": {"r²SCAN+rVV10": 4.39, "HSE06-D3(BJ)": 5.49}, "dipole_e_Å": 0.86, "other_bonds_since_the_reactants": "Hf102–C119 formed"}, {"state": "the path's start", "is": "a minimum", "energy_eV": -0.35, "lengths_Å": {"C115–Hf101": 2.83, "Si106–F58": 3.25, "Si106–C115": 1.92, "F58–Hf101": 1.89}, "other_bonds_since_the_reactants": "Hf101–H118 formed, and F31–Hf95 parted"}, {"state": "the saddle", "is": "a saddle", "energy_eV": 0.79, "lengths_Å": {"C115–Hf101": 2.29, "Si106–F58": 2.01, "Si106–C115": 2.44, "F58–Hf101": 2.01}, "angles_deg": {"Si106–C115–Hf101": 85, "F58–Hf101–C115": 75, "C115–Si106–F58": 72, "Hf101–F58–Si106": 105}, "imaginary_wavenumber_per_cm": 219, "stiff_vibrations_per_cm": [1429, 1442, 2931, 3092, 3150], "bonded_neighbours_Å": {"F58": "Si106 2.01, Hf101 2.01", "Hf101": "F29 1.89, F58 2.01, F43 2.10, F64 2.14, F81 2.15, F40 2.19, C115 2.29", "Si106": "C111 1.85, C119 1.87, C107 1.87, F58 2.01", "C115": "H118 1.09, H116 1.09, H117 1.11, Hf101 2.29"}, "bader_charges_e": {"F58": -0.79, "Hf101": 2.81, "Si106": 2.88, "C115": -0.6}, "gap_eV": {"r²SCAN+rVV10": 4.06, "HSE06-D3(BJ)": 5.12}, "dipole_e_Å": 0.82, "other_bonds_since_the_reactants": "F31–Hf95 parted"}, {"state": "the path's end", "is": "a minimum", "energy_eV": -0.36, "lengths_Å": {"C115–Hf101": 2.22, "Si106–F58": 1.7, "Si106–C115": 3.95, "F58–Hf101": 2.17}, "stiff_vibrations_per_cm": [1427, 1434, 3011, 3088, 3113], "bonded_neighbours_Å": {"F58": "Si106 1.70, Hf101 2.17", "Hf101": "F29 1.89, F43 2.10, F64 2.12, F81 2.12, F58 2.17, F40 2.25, C115 2.22", "Si106": "F58 1.70, C111 1.84, C119 1.84, C107 1.85", "C115": "H116 1.09, H117 1.09, H118 1.10, Hf101 2.22"}, "bader_charges_e": {"F58": -0.86, "Hf101": 2.78, "Si106": 3.03, "C115": -0.49}, "gap_eV": {"r²SCAN+rVV10": 3.89, "HSE06-D3(BJ)": 5.0}, "dipole_e_Å": 1.2}, {"state": "the surface after the step", "is": "a minimum", "lengths_Å": {"C115–Hf101": 2.17}, "stiff_vibrations_per_cm": [1398, 1408, 2992, 3064, 3073], "bonded_neighbours_Å": {"Hf101": "F29 1.88, F81 2.06, F40 2.08, F43 2.12, F64 2.17, C115 2.17", "C115": "H116 1.10, H118 1.10, H117 1.10, Hf101 2.17"}, "bader_charges_e": {"Hf101": 2.75, "C115": -0.58}, "gap_eV": {"r²SCAN+rVV10": 3.88, "HSE06-D3(BJ)": 5.02}, "band_edges_from_the_vacuum_eV": {"r²SCAN+rVV10": {"highest_filled": -7.63, "lowest_empty": -3.75}, "HSE06-D3(BJ)": {"highest_filled": -8.3, "lowest_empty": -3.29}}, "dipole_e_Å": 0.43}, {"state": "the leaving gas", "is": "a molecule of SiC₃H₉F", "lengths_Å": {"Si106–F58": 1.61}, "bonded_neighbours_Å": {"F58": "Si106 1.61", "Si106": "F58 1.61, C119 1.86, C107 1.86, C111 1.86"}, "bader_charges_e": {"F58": -0.88, "Si106": 3.06}, "homo_lumo_gap_eV": {"r²SCAN+rVV10": 7.31, "HSE06-D3(BJ)": 7.63}}]}, "structures": {"about": "Positions in Å of the reacting groups and the atoms that hold them, with the vacuum along +z. The minima and saddles are r²SCAN+rVV10's. The slab is periodic in its plane, so two bonded atoms may be printed a cell apart.", "the path's start": "F29 11.56 6.34 16.29; F40 10.26 8.64 15.67; F43 10.83 7.36 13.68; F58 8.55 6.97 16.61; F64 8.36 6.79 13.89; F81 10.44 4.89 14.17; Hf101 9.92 6.57 15.36; Si106 8.46 4.34 18.51; C107 8.72 2.69 19.35; H108 9.78 2.40 19.33; H109 8.41 2.74 20.39; H110 8.15 1.89 18.87; C111 6.66 4.82 18.46; H112 6.53 5.76 17.92; H113 6.04 4.06 17.98; H114 6.27 4.97 19.47; C115 9.14 4.21 16.73; H116 9.31 3.19 16.38; H117 8.42 4.66 16.03; H118 10.14 4.67 16.73; C119 9.46 5.64 19.41; H120 9.28 6.63 19.01; H121 9.20 5.66 20.47; H122 10.53 5.43 19.34", "the saddle": "F29 11.30 6.23 16.50; F40 10.23 8.61 15.65; F43 10.88 7.25 13.71; F58 8.46 7.15 16.67; F64 8.36 6.92 13.86; F81 10.59 4.86 14.17; Hf101 9.82 6.48 15.36; Si106 8.40 5.76 18.12; C107 9.06 4.13 18.76; H108 10.13 4.01 18.53; H109 8.96 4.15 19.84; H110 8.53 3.26 18.37; C111 6.57 5.87 18.30; H112 6.17 6.81 17.91; H113 6.04 5.05 17.80; H114 6.33 5.81 19.36; C115 8.62 4.62 15.98; H116 7.68 4.40 16.47; H117 8.27 4.72 14.93; H118 9.26 3.74 16.04; C119 9.35 7.03 19.11; H120 8.91 8.02 19.03; H121 9.37 6.72 20.16; H122 10.39 7.09 18.78", "the path's end": "F29 11.16 6.18 16.63; F40 10.19 8.62 15.64; F43 10.96 7.19 13.75; F58 8.48 7.26 16.83; F64 8.48 7.11 13.82; F81 10.66 4.85 14.19; Hf101 9.81 6.42 15.33; Si106 8.24 7.50 18.49; C107 9.39 6.29 19.29; H108 10.44 6.51 19.07; H109 9.26 6.32 20.37; H110 9.19 5.27 18.95; C111 6.47 7.10 18.77; H112 5.82 7.76 18.20; H113 6.24 6.07 18.49; H114 6.23 7.22 19.83; C115 8.47 4.70 15.72; H116 7.57 4.90 16.31; H117 8.15 4.33 14.74; H118 9.03 3.90 16.20; C119 8.72 9.26 18.74; H120 8.07 9.93 18.17; H121 8.63 9.54 19.80; H122 9.75 9.44 18.44"}, "notes_on_the_results": {"doubts": ["In the adsorbed complex, from which the barrier counts, the gas is bonded to Hf102 and not to the reacting site. It binds there by 0.53 eV in r²SCAN+rVV10, so much of that value may be its release, and not the reaction's own barrier."]}, "run_times": ["search for a molecule's low forms with the learned potential OrbMol-v2, 2 runs (14 to 17 atoms): 22 to 34 s each on 8 vCPUs (AMD EPYC).", "search for the step's paths with the learned potential PET-MAD and D3(BJ) (122 atoms): 3,746 s on 16 vCPUs (Intel Xeon).", "r²SCAN+rVV10 relaxation, with the learned potential PET-MAD choosing the steps, 11 runs (105 to 122 atoms): 81 to 295 s each on 16 vCPUs (AMD EPYC, Intel Xeon).", "r²SCAN+rVV10 single point, with a search for lower electronic states, 14 runs (105 to 122 atoms): 117 to 486 s each on 16 vCPUs (AMD EPYC, Intel Xeon).", "r²SCAN+rVV10 relaxation of a molecule in the DFT code, with the learned potential PET-MAD choosing the steps, 3 runs (14 to 17 atoms): 24 to 34 s each on 8 vCPUs (AMD EPYC, Intel Xeon).", "r²SCAN+rVV10 single point of a molecule in the DFT code, with a search for lower electronic states, 5 runs (14 to 17 atoms): 28 to 74 s each on 8 vCPUs (AMD EPYC, Intel Xeon).", "r²SCAN+rVV10 search for saddles and their ends in the DFT code, with the learned potential PET-MAD choosing the steps (122 atoms): 1,619 s on 16 vCPUs (Intel Xeon).", "rev-vdW-DF2 single point of a molecule in the DFT code, with a search for lower electronic states, 4 runs (14 to 17 atoms): 20 to 41 s each on 8 vCPUs (AMD EPYC, Intel Xeon).", "RPBE single point of a molecule in the DFT code, with a search for lower electronic states, 4 runs (14 to 17 atoms): 11 to 28 s each on 8 vCPUs (AMD EPYC, Intel Xeon).", "HSE06-D3(BJ) single point of a molecule in the DFT code, with a search for lower electronic states, 3 runs (14 to 17 atoms): 30 to 51 s each on 8 vCPUs (AMD EPYC, Intel Xeon).", "ωB97M-V single point of a molecule in the DFT code, with a search for lower electronic states, 2 runs (14 to 17 atoms): 81 to 138 s each on 8 vCPUs (AMD EPYC, Intel Xeon).", "rev-vdW-DF2 single point, with a search for lower electronic states, 2 runs (105 to 108 atoms): 50 to 124 s each on 16 vCPUs (AMD EPYC, Intel Xeon).", "RPBE single point, with a search for lower electronic states, 2 runs (105 to 108 atoms): 32 to 109 s each on 16 vCPUs (AMD EPYC, Intel Xeon).", "HSE06-D3(BJ) single point, with a search for lower electronic states (105 atoms): 20 s on one H200.", "ωB97M-V single point, with a search for lower electronic states (105 atoms): 47 s on one H200.", "rev-vdW-DF2 single points on 4 structures in the DFT code, with a search for lower electronic states (122 atoms): 512 s on 16 vCPUs (Intel Xeon).", "RPBE single points on 4 structures in the DFT code, with a search for lower electronic states (122 atoms): 264 s on 16 vCPUs (Intel Xeon).", "HSE06-D3(BJ) single points on 4 structures in the DFT code, with a search for lower electronic states (122 atoms): 5,110 s on 16 vCPUs (AMD EPYC 9755).", "ωB97M-V single points on 4 structures in the DFT code, with a search for lower electronic states (122 atoms): 7,918 s on 16 vCPUs (AMD EPYC).", "r²SCAN+rVV10 force constants by finite differences in the DFT code, 5 runs (105 to 122 atoms): 972 to 3,312 s each on 16 vCPUs (Intel Xeon).", "r²SCAN+rVV10 force constants by finite differences in the DFT code, 2 runs (14 to 17 atoms): 197 to 304 s each on 8 vCPUs (AMD EPYC, Intel Xeon).", "search for bound states with the learned potential PET-MAD and D3(BJ) (122 atoms): 481 s on 16 vCPUs (AMD EPYC).", "search for low forms with the learned potential PET-MAD and D3(BJ) (108 atoms): 823 s on 16 vCPUs (AMD EPYC).", "HSE06-D3(BJ) single point, with a search for lower electronic states (108 atoms): 1,756 s on 16 vCPUs (Intel Xeon).", "ωB97M-V single point, with a search for lower electronic states (108 atoms): 4,780 s on 16 vCPUs (AMD EPYC 9755).", "r²SCAN+rVV10 relaxation of a molecule in the DFT code, with the learned potential OrbMol-v2 choosing the steps, 2 runs (14 to 17 atoms): 19 to 21 s each on 16 vCPUs (AMD EPYC).", "HSE06-D3(BJ) single point of a molecule in the DFT code, with a search for lower electronic states (17 atoms): 10 s on one H200.", "ωB97M-V single point of a molecule in the DFT code, with a search for lower electronic states, 2 runs (14 to 17 atoms): 18 s each on one H200.", "a run of the DFT code that needed more memory (14 atoms): 55 s on 8 vCPUs (AMD EPYC)."]}